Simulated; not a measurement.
{"formula": "CaLa2Ag2", "space_group": "P4/mbm", "property": "Bader charges", "method": {"name": "r²SCAN, with Bader's analysis of the density", "program": "our DFT code", "known_error": "In our tests on over 100 crystals, our DFT code's and VASP's mean charges of an element differed by 0.01 e in the median, and by about 0.3 e at most, in perchlorates, where our DFT code's match a calculation with all the electrons."}, "notes": ["A Bader charge is not an oxidation state: in a salt it's usually smaller, and in an alloy it also counts how the atoms share the space.", "Our own script averages the atoms' charges, and gives any maximum of the density on a bond between two like atoms of a non-metal or metalloid to those atoms.", "Electrons between the atoms, as in an electride, count as an atom's unless the density has a maximum there."], "caution": "Some of these results are doubtful; see the notes after them.", "values": {"mean_charges_e": {"Ca": null, "La": 1.13, "Ag": -1.61}, "mean_basin_volumes_Å3": {"Ca": 19.7, "La": 28.9, "Ag": 35.8}, "electrons_outside_the_atoms_per_formula_unit": null}, "structure": {"cell": {"a": 8.631, "c": 4.07}, "sites": [["Ca", "2a", 0, 0, 0], ["La", "4h", 0.162, 0.662, 0.5], ["Ag", "4g", 0.3725, 0.8725, 0]], "relaxed_in": "r²SCAN", "starting_structure": "a calculated one from the Alexandria database"}, "ground_state": {"method": "r²SCAN", "program": "our DFT code", "energy_above_hull_meV_per_atom": 27, "magnetic_order": "none"}, "notes_on_the_results": {"notes": ["The density has maxima away from the nuclei, whose 0.14 electrons per formula unit belong to no atom.", "Some are so faint that a small change of the density could remove them. Ca has +1.09 e with them and about +0.95 without, so its charge is not settled."]}, "run_times": {"this_property": ["Our DFT code, r²SCAN single point with Bader charges (10 atoms, 300 k-points): 34 s on 4 vCPUs (AMD EPYC)."]}}